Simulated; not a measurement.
{"material": "amorphous Al₀.₉Be₀.₁O₀.₈₈N₀.₃₈ on GaN", "family": "amorphous insulators on GaN and silicon carbide", "design": {"channel": "GaN", "host": "Al", "guest": "Be", "share": 0.1, "nitrogen": 0.3}, "what": "one periodic stack of amorphous Al₀.₉Be₀.₁O₀.₈₈N₀.₃₈ and GaN(0001), with two interfaces", "formula": "Al56Be6Ga120H18N146O60", "method": "Quenched from the melt with the learned potential PET-MAD, and partly relaxed in r²SCAN with the channel's inner planes held. The barriers use this stack's line-up, HSE06 edges for the channel, and dielectric-dependent PBE0 edges for the vibrating glass. The channel is two mirrored halves, whose backs are capped with hydrogen and face each other across a gap.", "check_against_measurements": {"summary": "Barriers for holes were compared with 18 photoemission values from three groups, mostly of simple oxides on GaN. A change of insulator within one group's values was 0.63 eV off, against 1.03 eV for predicting no change, but among the metal oxides alone it was hardly better than predicting no change. Barriers for electrons failed the same check (1.6 eV off, no better than no change), and oxynitrides, the interface's own dipole and the other properties are unchecked.", "properties": {"barrier for holes": {"bar": "missed, with an error in a change of 0.63 eV, where 0.5 was allowed and predicting no change gives 1.03", "least_change_taken_as_resolved": "0.65 eV"}}, "failed": {"barrier for electrons": "an error in a change of 1.63 eV, against a bar of 0.50 and 1.60 for predicting no change"}}, "known_limit": "Against 12 measured cases on GaN and SiC, ten of this method's conduction edges were within about 0.8 eV, as often high as low. MgO's was about 3 eV too low, and that of an oxide of Al and Ti 1.5 eV too high. So a change in the barrier for electrons between insulators was no better than predicting none.", "caveats": ["By our own rule, a cell is partly crystallised if its cations' strongest Bragg peak is over half a perfect crystal's. Glassy ones have 0.15 to 0.4 of it, and some lie between.", "The hybrid's gaps of these glasses can miss those of real films by about 2 eV either way. Silica's is 9.9 eV against a measured 8.9 (Afanas'ev and Stesmans, 2000), and MgO's barriers on GaN are 2.3 eV for holes and 0.1 for electrons, against a measured 1.2 and 2.8 (Supardan and colleagues, 2019)."], "against_photoemission": "This very pair wasn't compared. In the check's Al₂O₃ on GaN, the insulator's conduction edge over the channel's valence edge is 0.13 eV above the median of 3 series of measurements (whose values span 0.8 eV), and the barrier for holes is within 0.1 eV of the median of 2 series of measurements (whose values span 0.8 eV). Nitrogen moves the valence edge, and this design may miss by another amount.", "quench_ps": 13.8, "partly_crystallised": false, "strongest_bragg_peak_of_the_cations": 0.407, "barriers_ev": {"electrons": 2.557, "holes": -0.028}, "r2scan_gap_at_one_k_point_ev": 0.575, "largest_force_left_ev_angstrom": 0.075, "structure_from_learned_potential": {"lattice_angstrom": [[9.567, 5.524, 0.0], [-9.567, 5.524, 0.0], [0.0, 0.0, 47.447]], "sites_fractional": [["Ga", 0.0071, 0.5018, 0.592], ["Ga", 0.1654, 0.8361, 0.5894], ["Ga", 0.0042, 0.0054, 0.5892], ["Ga", 0.1706, 0.3377, 0.5915], ["Ga", 0.34, 0.6789, 0.5893], ["Ga", 0.3383, 0.1715, 0.5906], ["Ga", 0.5033, 0.5012, 0.5916], ["Ga", 0.6692, 0.8353, 0.5907], ["Ga", 0.5121, 0.0101, 0.5916], ["Ga", 0.6712, 0.3339, 0.5908], ["Ga", 0.8343, 0.6715, 0.5898], ["Ga", 0.8418, 0.1762, 0.5941], ["N", 0.1688, 0.6706, 0.5772], ["N", 0.3383, 0.0029, 0.5794], ["N", 0.1722, 0.1719, 0.5772], ["N", 0.3382, 0.5077, 0.5787], ["N", 0.5072, 0.8422, 0.577], ["N", 0.5047, 0.3365, 0.5774], ["N", 0.6666, 0.6678, 0.5771], ["N", 0.8357, 0.0045, 0.579], ["N", 0.6746, 0.172, 0.577], ["N", 0.8393, 0.5043, 0.5796], ["N", 0.0007, 0.837, 0.5764], ["N", 0.0074, 0.3388, 0.5772], ["Ga", 0.1663, 0.6663, 0.5362], ["Ga", 0.3348, 0.0006, 0.5369], ["Ga", 0.1676, 0.1678, 0.5362], ["Ga", 0.3338, 0.5005, 0.5369], ["Ga", 0.5013, 0.8349, 0.5361], ["Ga", 0.5008, 0.3339, 0.5364], ["Ga", 0.6661, 0.6666, 0.5362], ["Ga", 0.8332, 0.0013, 0.5371], ["Ga", 0.6682, 0.1672, 0.5366], ["Ga", 0.8344, 0.5002, 0.537], ["Ga", 0.9999, 0.8338, 0.5357], ["Ga", 0.0005, 0.3335, 0.5367], ["N", 0.0, 0.5, 0.5231], ["N", 0.1667, 0.8333, 0.5231], ["N", 0.0, 0.0, 0.5231], ["N", 0.1667, 0.3333, 0.5231], ["N", 0.3333, 0.6667, 0.5231], ["N", 0.3333, 0.1667, 0.5231], ["N", 0.5, 0.5, 0.5231], ["N", 0.6667, 0.8333, 0.5231], ["N", 0.5, 0.0, 0.5231], ["N", 0.6667, 0.3333, 0.5231], ["N", 0.8333, 0.6667, 0.5231], ["N", 0.8333, 0.1667, 0.5231], ["Ga", 0.0, 0.5, 0.4819], ["Ga", 0.1667, 0.8333, 0.4819], ["Ga", 0.0, 0.0, 0.4819], ["Ga", 0.1667, 0.3333, 0.4819], ["Ga", 0.3333, 0.6667, 0.4819], ["Ga", 0.3333, 0.1667, 0.4819], ["Ga", 0.5, 0.5, 0.4819], ["Ga", 0.6667, 0.8333, 0.4819], ["Ga", 0.5, 0.0, 0.4819], ["Ga", 0.6667, 0.3333, 0.4819], ["Ga", 0.8333, 0.6667, 0.4819], ["Ga", 0.8333, 0.1667, 0.4819], ["N", 0.1667, 0.6667, 0.4684], ["N", 0.3333, 1.0, 0.4684], ["N", 0.1667, 0.1667, 0.4684], ["N", 0.3333, 0.5, 0.4684], ["N", 0.5, 0.8333, 0.4684], ["N", 0.5, 0.3333, 0.4684], ["N", 0.6667, 0.6667, 0.4684], ["N", 0.8333, 1.0, 0.4684], ["N", 0.6667, 0.1667, 0.4684], ["N", 0.8333, 0.5, 0.4684], ["N", 0.0, 0.8333, 0.4684], ["N", 1.0, 0.3333, 0.4684], ["Ga", 0.1667, 0.6667, 0.4271], ["Ga", 0.3333, 1.0, 0.4271], ["Ga", 0.1667, 0.1667, 0.4271], ["Ga", 0.3333, 0.5, 0.4271], ["Ga", 0.5, 0.8333, 0.4271], ["Ga", 0.5, 0.3333, 0.4271], ["Ga", 0.6667, 0.6667, 0.4271], ["Ga", 0.8333, 1.0, 0.4271], ["Ga", 0.6667, 0.1667, 0.4271], ["Ga", 0.8333, 0.5, 0.4271], ["Ga", 0.0, 0.8333, 0.4271], ["Ga", 1.0, 0.3333, 0.4271], ["N", 0.0, 0.5, 0.4136], ["N", 0.1667, 0.8333, 0.4136], ["N", 0.0, 0.0, 0.4136], ["N", 0.1667, 0.3333, 0.4136], ["N", 0.3333, 0.6667, 0.4136], ["N", 0.3333, 0.1667, 0.4136], ["N", 0.5, 0.5, 0.4136], ["N", 0.6667, 0.8333, 0.4136], ["N", 0.5, 0.0, 0.4136], ["N", 0.6667, 0.3333, 0.4136], ["N", 0.8333, 0.6667, 0.4136], ["N", 0.8333, 0.1667, 0.4136], ["Ga", 0.0, 0.5, 0.3724], ["Ga", 0.1667, 0.8333, 0.3724], ["Ga", 0.0, 0.0, 0.3724], ["Ga", 0.1667, 0.3333, 0.3724], ["Ga", 0.3333, 0.6667, 0.3724], ["Ga", 0.3333, 0.1667, 0.3724], ["Ga", 0.5, 0.5, 0.3724], ["Ga", 0.6667, 0.8333, 0.3724], ["Ga", 0.5, 0.0, 0.3724], ["Ga", 0.6667, 0.3333, 0.3724], ["Ga", 0.8333, 0.6667, 0.3724], ["Ga", 0.8333, 0.1667, 0.3724], ["N", 0.1667, 0.6667, 0.3589], ["N", 0.3333, 1.0, 0.3589], ["N", 0.1667, 0.1667, 0.3589], ["N", 0.3333, 0.5, 0.3589], ["N", 0.5, 0.8333, 0.3589], ["N", 0.5, 0.3333, 0.3589], ["N", 0.6667, 0.6667, 0.3589], ["N", 0.8333, 1.0, 0.3589], ["N", 0.6667, 0.1667, 0.3589], ["N", 0.8333, 0.5, 0.3589], ["N", 0.0, 0.8333, 0.3589], ["N", 1.0, 0.3333, 0.3589], ["H", 0.3333, 1.0, 0.3374], ["H", 0.1667, 0.1667, 0.3374], ["H", 0.3333, 0.5, 0.3374], ["H", 0.5, 0.8333, 0.3374], ["H", 0.6667, 0.6667, 0.3374], ["H", 0.6667, 0.1667, 0.3374], ["H", 0.8333, 0.5, 0.3374], ["H", 0.0, 0.8333, 0.3374], ["H", 1.0, 0.3333, 0.3374], ["Ga", 0.9997, 0.5037, 0.0018], ["Ga", 0.1712, 0.8372, 0.0034], ["Ga", 0.0022, 0.9979, 0.0034], ["Ga", 0.1636, 0.3277, 0.9963], ["Ga", 0.3294, 0.6598, 0.0011], ["Ga", 0.3381, 0.1703, 0.0066], ["Ga", 0.4989, 0.5045, 0.9975], ["Ga", 0.6675, 0.8352, 0.9993], ["Ga", 0.5026, 0.0009, 0.9971], ["Ga", 0.6726, 0.3351, 0.0003], ["Ga", 0.8289, 0.6661, 0.0013], ["Ga", 0.8391, 0.1679, 0.9971], ["N", 0.1675, 0.6674, 0.0151], ["N", 0.3412, 0.0053, 0.0143], ["N", 0.1699, 0.1683, 0.0142], ["N", 0.3275, 0.4921, 0.0133], ["N", 0.4973, 0.8321, 0.0121], ["N", 0.5056, 0.3384, 0.0123], ["N", 0.6648, 0.669, 0.014], ["N", 0.8348, 0.0017, 0.0138], ["N", 0.6698, 0.1656, 0.0123], ["N", 0.8325, 0.5015, 0.0146], ["N", 0.9996, 0.8297, 0.0142], ["N", 0.002, 0.3348, 0.0119], ["Ga", 0.167, 0.6659, 0.0556], ["Ga", 0.3355, 0.9999, 0.0558], ["Ga", 0.1663, 0.1682, 0.0557], ["Ga", 0.3324, 0.4982, 0.0542], ["Ga", 0.4998, 0.8332, 0.054], ["Ga", 0.5029, 0.3366, 0.055], ["Ga", 0.666, 0.6671, 0.0547], ["Ga", 0.8322, 0.0004, 0.0548], ["Ga", 0.6675, 0.166, 0.0538], ["Ga", 0.8334, 0.5003, 0.0553], ["Ga", 0.9992, 0.832, 0.0555], ["Ga", 0.0004, 0.3328, 0.0539], ["N", 0.0, 0.5, 0.0682], ["N", 0.1667, 0.8333, 0.0682], ["N", 0.0, 0.0, 0.0682], ["N", 0.1667, 0.3333, 0.0682], ["N", 0.3333, 0.6667, 0.0682], ["N", 0.3333, 0.1667, 0.0682], ["N", 0.5, 0.5, 0.0682], ["N", 0.6667, 0.8333, 0.0682], ["N", 0.5, 0.0, 0.0682], ["N", 0.6667, 0.3333, 0.0682], ["N", 0.8333, 0.6667, 0.0682], ["N", 0.8333, 0.1667, 0.0682], ["Ga", 0.0, 0.5, 0.1095], ["Ga", 0.1667, 0.8333, 0.1095], ["Ga", 0.0, 0.0, 0.1095], ["Ga", 0.1667, 0.3333, 0.1095], ["Ga", 0.3333, 0.6667, 0.1095], ["Ga", 0.3333, 0.1667, 0.1095], ["Ga", 0.5, 0.5, 0.1095], ["Ga", 0.6667, 0.8333, 0.1095], ["Ga", 0.5, 0.0, 0.1095], ["Ga", 0.6667, 0.3333, 0.1095], ["Ga", 0.8333, 0.6667, 0.1095], ["Ga", 0.8333, 0.1667, 0.1095], ["N", 0.1667, 0.6667, 0.123], ["N", 0.3333, 1.0, 0.123], ["N", 0.1667, 0.1667, 0.123], ["N", 0.3333, 0.5, 0.123], ["N", 0.5, 0.8333, 0.123], ["N", 0.5, 0.3333, 0.123], ["N", 0.6667, 0.6667, 0.123], ["N", 0.8333, 1.0, 0.123], ["N", 0.6667, 0.1667, 0.123], ["N", 0.8333, 0.5, 0.123], ["N", 0.0, 0.8333, 0.123], ["N", 1.0, 0.3333, 0.123], ["Ga", 0.1667, 0.6667, 0.1642], ["Ga", 0.3333, 1.0, 0.1642], ["Ga", 0.1667, 0.1667, 0.1642], ["Ga", 0.3333, 0.5, 0.1642], ["Ga", 0.5, 0.8333, 0.1642], ["Ga", 0.5, 0.3333, 0.1642], ["Ga", 0.6667, 0.6667, 0.1642], ["Ga", 0.8333, 1.0, 0.1642], ["Ga", 0.6667, 0.1667, 0.1642], ["Ga", 0.8333, 0.5, 0.1642], ["Ga", 0.0, 0.8333, 0.1642], ["Ga", 1.0, 0.3333, 0.1642], ["N", 0.0, 0.5, 0.1777], ["N", 0.1667, 0.8333, 0.1777], ["N", 0.0, 0.0, 0.1777], ["N", 0.1667, 0.3333, 0.1777], ["N", 0.3333, 0.6667, 0.1777], ["N", 0.3333, 0.1667, 0.1777], ["N", 0.5, 0.5, 0.1777], ["N", 0.6667, 0.8333, 0.1777], ["N", 0.5, 0.0, 0.1777], ["N", 0.6667, 0.3333, 0.1777], ["N", 0.8333, 0.6667, 0.1777], ["N", 0.8333, 0.1667, 0.1777], ["Ga", 0.0, 0.5, 0.219], ["Ga", 0.1667, 0.8333, 0.219], ["Ga", 0.0, 0.0, 0.219], ["Ga", 0.1667, 0.3333, 0.219], ["Ga", 0.3333, 0.6667, 0.219], ["Ga", 0.3333, 0.1667, 0.219], ["Ga", 0.5, 0.5, 0.219], ["Ga", 0.6667, 0.8333, 0.219], ["Ga", 0.5, 0.0, 0.219], ["Ga", 0.6667, 0.3333, 0.219], ["Ga", 0.8333, 0.6667, 0.219], ["Ga", 0.8333, 0.1667, 0.219], ["N", 0.1667, 0.6667, 0.2324], ["N", 0.3333, 1.0, 0.2324], ["N", 0.1667, 0.1667, 0.2324], ["N", 0.3333, 0.5, 0.2324], ["N", 0.5, 0.8333, 0.2324], ["N", 0.5, 0.3333, 0.2324], ["N", 0.6667, 0.6667, 0.2324], ["N", 0.8333, 1.0, 0.2324], ["N", 0.6667, 0.1667, 0.2324], ["N", 0.8333, 0.5, 0.2324], ["N", 0.0, 0.8333, 0.2324], ["N", 1.0, 0.3333, 0.2324], ["H", 0.3333, 1.0, 0.2539], ["H", 0.1667, 0.1667, 0.2539], ["H", 0.3333, 0.5, 0.2539], ["H", 0.5, 0.8333, 0.2539], ["H", 0.6667, 0.6667, 0.2539], ["H", 0.6667, 0.1667, 0.2539], ["H", 0.8333, 0.5, 0.2539], ["H", 0.0, 0.8333, 0.2539], ["H", 1.0, 0.3333, 0.2539], ["N", 0.5751, 0.7387, 0.8487], ["Al", 0.0396, 0.3625, 0.7545], ["Al", 0.6615, 0.5861, 0.7126], ["Al", 0.6607, 0.6658, 0.6453], ["Al", 0.8674, 0.2047, 0.701], ["O", 0.8713, 0.2524, 0.739], ["N", 0.2297, 0.0193, 0.771], ["Al", 0.5213, 0.2324, 0.7776], ["O", 0.0656, 0.3945, 0.7912], ["Al", 0.5074, 0.4768, 0.8033], ["O", 0.8022, 0.923, 0.8236], ["O", 0.4809, 0.8224, 0.8066], ["Al", 0.1812, 0.6913, 0.6425], ["Al", 0.7648, 0.5063, 0.7966], ["O", 0.0664, 0.6705, 0.8656], ["N", 0.2167, 0.7655, 0.9166], ["Be", 0.0448, 0.9986, 0.9001], ["O", 0.0058, 0.8416, 0.899], ["Al", 0.5956, 0.7547, 0.8865], ["O", 0.0282, 0.3537, 0.6855], ["Al", 0.319, 0.4832, 0.9465], ["O", 0.2802, 0.1085, 0.9409], ["Al", 0.2751, 0.2381, 0.8609], ["N", 0.3149, 0.5484, 0.6758], ["Al", 0.8368, 0.5194, 0.9463], ["O", 0.3046, 0.2063, 0.7267], ["N", 0.5149, 0.8498, 0.9034], ["N", 0.7224, 0.2113, 0.6859], ["N", 0.6875, 0.8472, 0.9584], ["O", 0.7096, 0.3301, 0.7839], ["Al", 0.3419, 0.168, 0.6933], ["Al", 0.3309, 0.7057, 0.903], ["Al", 0.8352, 0.689, 0.8948], ["O", 0.3136, 0.5347, 0.9116], ["O", 0.9221, 0.0761, 0.7021], ["O", 0.3669, 0.8808, 0.7492], ["N", 0.343, 0.8813, 0.8503], ["O", 0.1173, 0.7975, 0.6279], ["Al", 0.1618, 0.6774, 0.9503], ["N", 0.1741, 0.329, 0.6322], ["Al", 0.1369, 0.8374, 0.6957], ["N", 0.7783, 0.3725, 0.8605], ["O", 0.1953, 0.5792, 0.8254], ["N", 0.6937, 0.7069, 0.9082], ["Al", 0.3907, 0.6651, 0.8314], ["N", 0.5105, 0.2975, 0.6825], ["O", 0.3385, 0.1927, 0.6305], ["Al", 0.1832, 0.4483, 0.8831], ["Al", 0.9083, 0.0456, 0.7964], ["O", 0.8138, 0.6669, 0.8556], ["Al", 0.1147, 0.1595, 0.7153], ["O", 0.8583, 0.6185, 0.7665], ["O", 0.56, 0.0226, 0.6305], ["Al", 0.6385, 0.288, 0.7066], ["Al", 0.7277, 0.1933, 0.7636], ["Al", 0.3549, 0.1729, 0.905], ["O", 0.1857, 0.1136, 0.8879], ["O", 0.7916, 0.6389, 0.9622], ["N", 0.1703, 0.3377, 0.7341], ["O", 0.9652, 0.0684, 0.9169], ["O", 0.2809, 0.6198, 0.9623], ["Al", 0.2455, 0.1561, 0.7946], ["O", 0.7154, 0.2238, 0.91], ["O", 0.8251, 0.7093, 0.6282], ["Al", 0.6362, 0.9155, 0.8298], ["O", 0.0603, 0.5189, 0.6314], ["O", 0.0755, 0.7344, 0.7268], ["Al", 0.3528, 0.7152, 0.6912], ["N", 0.8419, 0.1558, 0.956], ["N", 0.9927, 0.846, 0.6803], ["Al", 0.6904, 0.1862, 0.945], ["O", 0.0982, 0.1868, 0.8024], ["Al", 0.9165, 0.5766, 0.736], ["Al", 0.5097, 0.3278, 0.6457], ["Al", 0.3635, 0.3645, 0.7445], ["O", 0.287, 0.1405, 0.8311], ["Al", 0.1707, 0.1651, 0.6429], ["Al", 0.0782, 0.5639, 0.7978], ["Al", 0.8566, 0.3805, 0.8961], ["Be", 0.1602, 0.14, 0.9514], ["N", 0.1687, 0.301, 0.955], ["N", 0.4095, 0.3196, 0.7806], ["Al", 0.5186, 0.8582, 0.6447], ["O", 0.6411, 0.3041, 0.6295], ["O", 0.2893, 0.6303, 0.869], ["Al", 0.8642, 0.9966, 0.9483], ["Be", 0.2146, 0.7149, 0.8532], ["Al", 0.1949, 0.458, 0.704], ["Al", 0.0048, 0.2502, 0.9302], ["Al", 0.7291, 0.7336, 0.8319], ["Al", 0.6966, 0.1899, 0.6481], ["O", 0.6008, 0.4148, 0.8248], ["Al", 0.8999, 0.5606, 0.8509], ["O", 0.4622, 0.0667, 0.7992], ["O", 0.348, 0.7354, 0.6278], ["N", 0.6847, 0.6379, 0.7975], ["O", 0.3685, 0.5032, 0.8143], ["N", 0.8592, 0.2206, 0.6319], ["Al", 0.6553, 0.6669, 0.9453], ["O", 0.0482, 0.9899, 0.7297], ["Al", 0.8015, 0.7437, 0.7676], ["N", 0.873, 0.5532, 0.9092], ["O", 0.5312, 0.1602, 0.8544], ["O", 0.2124, 0.8434, 0.9661], ["N", 0.5556, 0.1758, 0.7428], ["Al", 0.3239, 0.9571, 0.9371], ["O", 0.2953, 0.9945, 0.7041], ["O", 0.7853, 0.0991, 0.7862], ["Al", 0.5901, 0.3452, 0.8593], ["O", 0.1906, 0.1692, 0.6795], ["Be", 0.076, 0.9647, 0.7598], ["Al", 0.1776, 0.385, 0.8173], ["N", 0.4904, 0.5288, 0.9593], ["O", 0.6607, 0.0429, 0.8553], ["O", 0.19, 0.3405, 0.8542], ["N", 0.5145, 0.014, 0.9561], ["Be", 0.0804, 0.7421, 0.8962], ["O", 0.7143, 0.3456, 0.9613], ["O", 0.2095, 0.7428, 0.6776], ["O", 0.5113, 0.5095, 0.7328], ["O", 0.0393, 0.0056, 0.6282], ["Al", 0.4877, 0.9859, 0.8772], ["O", 0.2043, 0.7263, 0.7839], ["Al", 0.3421, 0.4694, 0.6471], ["Al", 0.3766, 0.8812, 0.7874], ["O", 0.9276, 0.5547, 0.8141], ["O", 0.4111, 0.0473, 0.9045], ["Al", 0.2029, 0.7104, 0.7461], ["O", 0.6301, 0.7994, 0.6299], ["N", 0.4411, 0.3218, 0.8805], ["O", 0.7582, 0.4832, 0.7162], ["O", 0.0172, 0.0136, 0.965], ["Be", 0.6916, 0.1995, 0.854], ["Al", 0.9888, 0.8362, 0.6434], ["Al", 0.572, 0.899, 0.9399], ["N", 0.5086, 0.4934, 0.6324], ["O", 0.0299, 0.5213, 0.7526], ["N", 0.02, 0.371, 0.9024], ["O", 0.9967, 0.5513, 0.9635], ["Al", 0.0238, 0.3515, 0.6468], ["O", 0.6751, 0.6647, 0.6806], ["O", 0.9328, 0.9173, 0.7776], ["Al", 0.9019, 0.8955, 0.7065], ["Al", 0.3543, 0.0341, 0.7407], ["Al", 0.3822, 0.0459, 0.8336], ["O", 0.2633, 0.6276, 0.7228], ["O", 0.5061, 0.8529, 0.6802], ["O", 0.781, 0.7558, 0.7305]]}, "structure_after_r2scan": {"lattice_angstrom": [[9.567, 5.524, 0.0], [-9.567, 5.524, 0.0], [0.0, 0.0, 47.447]], "sites_fractional": [["Ga", 0.0039, 0.4975, 0.5922], ["Ga", 0.162, 0.8316, 0.5899], ["Ga", 0.0009, 0.0009, 0.5895], ["Ga", 0.1667, 0.333, 0.5919], ["Ga", 0.3363, 0.6752, 0.5896], ["Ga", 0.3348, 0.1675, 0.5909], ["Ga", 0.4992, 0.4965, 0.5921], ["Ga", 0.6654, 0.8307, 0.5912], ["Ga", 0.509, 0.0055, 0.5919], ["Ga", 0.6675, 0.3297, 0.5912], ["Ga", 0.831, 0.6678, 0.59], ["Ga", 0.8382, 0.1727, 0.5942], ["N", 0.1656, 0.6669, 0.5771], ["N", 0.3352, 0.9989, 0.5795], ["N", 0.1689, 0.1678, 0.5771], ["N", 0.3347, 0.5039, 0.5789], ["N", 0.5042, 0.8381, 0.577], ["N", 0.5014, 0.3326, 0.5774], ["N", 0.6632, 0.6638, 0.5772], ["N", 0.8324, 0.0001, 0.5792], ["N", 0.6709, 0.1682, 0.577], ["N", 0.8361, 0.5006, 0.5797], ["N", 0.9979, 0.8333, 0.5765], ["N", 0.0044, 0.3353, 0.5772], ["Ga", 0.166, 0.666, 0.5364], ["Ga", 0.3344, 0.0002, 0.5372], ["Ga", 0.1672, 0.1674, 0.5364], ["Ga", 0.3333, 0.5001, 0.5372], ["Ga", 0.501, 0.8346, 0.5364], ["Ga", 0.5005, 0.3336, 0.5366], ["Ga", 0.6656, 0.6662, 0.5365], ["Ga", 0.8327, 0.0007, 0.5374], ["Ga", 0.6677, 0.1668, 0.5367], ["Ga", 0.834, 0.4997, 0.5373], ["Ga", 0.9996, 0.8334, 0.5359], ["Ga", 0.0003, 0.3332, 0.5368], ["N", 0.0, 0.5, 0.5231], ["N", 0.1667, 0.8333, 0.5231], ["N", 0.0, 0.0, 0.5231], ["N", 0.1667, 0.3333, 0.5231], ["N", 0.3333, 0.6667, 0.5231], ["N", 0.3333, 0.1667, 0.5231], ["N", 0.5, 0.5, 0.5231], ["N", 0.6667, 0.8333, 0.5231], ["N", 0.5, 0.0, 0.5231], ["N", 0.6667, 0.3333, 0.5231], ["N", 0.8333, 0.6667, 0.5231], ["N", 0.8333, 0.1667, 0.5231], ["Ga", 0.0, 0.5, 0.4819], ["Ga", 0.1667, 0.8333, 0.4819], ["Ga", 0.0, 0.0, 0.4819], ["Ga", 0.1667, 0.3333, 0.4819], ["Ga", 0.3333, 0.6667, 0.4819], ["Ga", 0.3333, 0.1667, 0.4819], ["Ga", 0.5, 0.5, 0.4819], ["Ga", 0.6667, 0.8333, 0.4819], ["Ga", 0.5, 0.0, 0.4819], ["Ga", 0.6667, 0.3333, 0.4819], ["Ga", 0.8333, 0.6667, 0.4819], ["Ga", 0.8333, 0.1667, 0.4819], ["N", 0.1667, 0.6667, 0.4684], ["N", 0.3333, 1.0, 0.4684], ["N", 0.1667, 0.1667, 0.4684], ["N", 0.3333, 0.5, 0.4684], ["N", 0.5, 0.8333, 0.4684], ["N", 0.5, 0.3333, 0.4684], ["N", 0.6667, 0.6667, 0.4684], ["N", 0.8333, 1.0, 0.4684], ["N", 0.6667, 0.1667, 0.4684], ["N", 0.8333, 0.5, 0.4684], ["N", 0.0, 0.8333, 0.4684], ["N", 1.0, 0.3333, 0.4684], ["Ga", 0.1667, 0.6667, 0.4271], ["Ga", 0.3333, 1.0, 0.4271], ["Ga", 0.1667, 0.1667, 0.4271], ["Ga", 0.3333, 0.5, 0.4271], ["Ga", 0.5, 0.8333, 0.4271], ["Ga", 0.5, 0.3333, 0.4271], ["Ga", 0.6667, 0.6667, 0.4271], ["Ga", 0.8333, 1.0, 0.4271], ["Ga", 0.6667, 0.1667, 0.4271], ["Ga", 0.8333, 0.5, 0.4271], ["Ga", 0.0, 0.8333, 0.4271], ["Ga", 1.0, 0.3333, 0.4271], ["N", 0.0, 0.5, 0.4136], ["N", 0.1667, 0.8333, 0.4136], ["N", 0.0, 0.0, 0.4136], ["N", 0.1667, 0.3333, 0.4136], ["N", 0.3333, 0.6667, 0.4136], ["N", 0.3333, 0.1667, 0.4136], ["N", 0.5, 0.5, 0.4136], ["N", 0.6667, 0.8333, 0.4136], ["N", 0.5, 0.0, 0.4136], ["N", 0.6667, 0.3333, 0.4136], ["N", 0.8333, 0.6667, 0.4136], ["N", 0.8333, 0.1667, 0.4136], ["Ga", 0.0, 0.5, 0.3724], ["Ga", 0.1667, 0.8333, 0.3724], ["Ga", 0.0, 0.0, 0.3724], ["Ga", 0.1667, 0.3333, 0.3724], ["Ga", 0.3333, 0.6667, 0.3724], ["Ga", 0.3333, 0.1667, 0.3724], ["Ga", 0.5, 0.5, 0.3724], ["Ga", 0.6667, 0.8333, 0.3724], ["Ga", 0.5, 0.0, 0.3724], ["Ga", 0.6667, 0.3333, 0.3724], ["Ga", 0.8333, 0.6667, 0.3724], ["Ga", 0.8333, 0.1667, 0.3724], ["N", 0.1667, 0.6667, 0.3589], ["N", 0.3333, 1.0, 0.3589], ["N", 0.1667, 0.1667, 0.3589], ["N", 0.3333, 0.5, 0.3589], ["N", 0.5, 0.8333, 0.3589], ["N", 0.5, 0.3333, 0.3589], ["N", 0.6667, 0.6667, 0.3589], ["N", 0.8333, 1.0, 0.3589], ["N", 0.6667, 0.1667, 0.3589], ["N", 0.8333, 0.5, 0.3589], ["N", 0.0, 0.8333, 0.3589], ["N", 1.0, 0.3333, 0.3589], ["H", 0.3333, 1.0, 0.3374], ["H", 0.1667, 0.1667, 0.3374], ["H", 0.3333, 0.5, 0.3374], ["H", 0.5, 0.8333, 0.3374], ["H", 0.6667, 0.6667, 0.3374], ["H", 0.6667, 0.1667, 0.3374], ["H", 0.8333, 0.5, 0.3374], ["H", 0.0, 0.8333, 0.3374], ["H", 1.0, 0.3333, 0.3374], ["Ga", 0.9974, 0.503, 0.0016], ["Ga", 0.1689, 0.8357, 0.0032], ["Ga", 0.9999, 0.997, 0.003], ["Ga", 0.1618, 0.3277, 0.9959], ["Ga", 0.3266, 0.6586, 0.0006], ["Ga", 0.3359, 0.1688, 0.0048], ["Ga", 0.4963, 0.5044, 0.9971], ["Ga", 0.6659, 0.8344, 0.9993], ["Ga", 0.5006, 0.9993, 0.9974], ["Ga", 0.67, 0.3332, 0.0004], ["Ga", 0.8261, 0.6644, 0.0012], ["Ga", 0.8369, 0.1666, 0.9969], ["N", 0.1656, 0.6663, 0.0151], ["N", 0.3388, 0.0044, 0.0142], ["N", 0.1683, 0.1675, 0.0139], ["N", 0.3255, 0.492, 0.0133], ["N", 0.4951, 0.8301, 0.0123], ["N", 0.503, 0.3371, 0.0121], ["N", 0.6628, 0.6679, 0.0141], ["N", 0.8334, 0.0011, 0.0139], ["N", 0.6681, 0.1644, 0.0126], ["N", 0.8305, 0.5003, 0.0147], ["N", 0.9976, 0.8288, 0.0141], ["N", 0.0, 0.3343, 0.0118], ["Ga", 0.1669, 0.6658, 0.0554], ["Ga", 0.3354, 0.0004, 0.0554], ["Ga", 0.1666, 0.1682, 0.0552], ["Ga", 0.332, 0.4983, 0.054], ["Ga", 0.4993, 0.8328, 0.0539], ["Ga", 0.5021, 0.336, 0.0545], ["Ga", 0.6655, 0.667, 0.0546], ["Ga", 0.8321, 0.0003, 0.0546], ["Ga", 0.6673, 0.1658, 0.0538], ["Ga", 0.8332, 0.5003, 0.0553], ["Ga", 0.9989, 0.832, 0.0552], ["Ga", 0.0002, 0.3327, 0.0536], ["N", 0.0, 0.5, 0.0682], ["N", 0.1667, 0.8333, 0.0682], ["N", 0.0, 0.0, 0.0682], ["N", 0.1667, 0.3333, 0.0682], ["N", 0.3333, 0.6667, 0.0682], ["N", 0.3333, 0.1667, 0.0682], ["N", 0.5, 0.5, 0.0682], ["N", 0.6667, 0.8333, 0.0682], ["N", 0.5, 0.0, 0.0682], ["N", 0.6667, 0.3333, 0.0682], ["N", 0.8333, 0.6667, 0.0682], ["N", 0.8333, 0.1667, 0.0682], ["Ga", 0.0, 0.5, 0.1095], ["Ga", 0.1667, 0.8333, 0.1095], ["Ga", 0.0, 0.0, 0.1095], ["Ga", 0.1667, 0.3333, 0.1095], ["Ga", 0.3333, 0.6667, 0.1095], ["Ga", 0.3333, 0.1667, 0.1095], ["Ga", 0.5, 0.5, 0.1095], ["Ga", 0.6667, 0.8333, 0.1095], ["Ga", 0.5, 0.0, 0.1095], ["Ga", 0.6667, 0.3333, 0.1095], ["Ga", 0.8333, 0.6667, 0.1095], ["Ga", 0.8333, 0.1667, 0.1095], ["N", 0.1667, 0.6667, 0.123], ["N", 0.3333, 1.0, 0.123], ["N", 0.1667, 0.1667, 0.123], ["N", 0.3333, 0.5, 0.123], ["N", 0.5, 0.8333, 0.123], ["N", 0.5, 0.3333, 0.123], ["N", 0.6667, 0.6667, 0.123], ["N", 0.8333, 1.0, 0.123], ["N", 0.6667, 0.1667, 0.123], ["N", 0.8333, 0.5, 0.123], ["N", 0.0, 0.8333, 0.123], ["N", 1.0, 0.3333, 0.123], ["Ga", 0.1667, 0.6667, 0.1642], ["Ga", 0.3333, 1.0, 0.1642], ["Ga", 0.1667, 0.1667, 0.1642], ["Ga", 0.3333, 0.5, 0.1642], ["Ga", 0.5, 0.8333, 0.1642], ["Ga", 0.5, 0.3333, 0.1642], ["Ga", 0.6667, 0.6667, 0.1642], ["Ga", 0.8333, 1.0, 0.1642], ["Ga", 0.6667, 0.1667, 0.1642], ["Ga", 0.8333, 0.5, 0.1642], ["Ga", 0.0, 0.8333, 0.1642], ["Ga", 1.0, 0.3333, 0.1642], ["N", 0.0, 0.5, 0.1777], ["N", 0.1667, 0.8333, 0.1777], ["N", 0.0, 0.0, 0.1777], ["N", 0.1667, 0.3333, 0.1777], ["N", 0.3333, 0.6667, 0.1777], ["N", 0.3333, 0.1667, 0.1777], ["N", 0.5, 0.5, 0.1777], ["N", 0.6667, 0.8333, 0.1777], ["N", 0.5, 0.0, 0.1777], ["N", 0.6667, 0.3333, 0.1777], ["N", 0.8333, 0.6667, 0.1777], ["N", 0.8333, 0.1667, 0.1777], ["Ga", 0.0, 0.5, 0.219], ["Ga", 0.1667, 0.8333, 0.219], ["Ga", 0.0, 0.0, 0.219], ["Ga", 0.1667, 0.3333, 0.219], ["Ga", 0.3333, 0.6667, 0.219], ["Ga", 0.3333, 0.1667, 0.219], ["Ga", 0.5, 0.5, 0.219], ["Ga", 0.6667, 0.8333, 0.219], ["Ga", 0.5, 0.0, 0.219], ["Ga", 0.6667, 0.3333, 0.219], ["Ga", 0.8333, 0.6667, 0.219], ["Ga", 0.8333, 0.1667, 0.219], ["N", 0.1667, 0.6667, 0.2324], ["N", 0.3333, 1.0, 0.2324], ["N", 0.1667, 0.1667, 0.2324], ["N", 0.3333, 0.5, 0.2324], ["N", 0.5, 0.8333, 0.2324], ["N", 0.5, 0.3333, 0.2324], ["N", 0.6667, 0.6667, 0.2324], ["N", 0.8333, 1.0, 0.2324], ["N", 0.6667, 0.1667, 0.2324], ["N", 0.8333, 0.5, 0.2324], ["N", 0.0, 0.8333, 0.2324], ["N", 1.0, 0.3333, 0.2324], ["H", 0.3333, 1.0, 0.2539], ["H", 0.1667, 0.1667, 0.2539], ["H", 0.3333, 0.5, 0.2539], ["H", 0.5, 0.8333, 0.2539], ["H", 0.6667, 0.6667, 0.2539], ["H", 0.6667, 0.1667, 0.2539], ["H", 0.8333, 0.5, 0.2539], ["H", 0.0, 0.8333, 0.2539], ["H", 1.0, 0.3333, 0.2539], ["N", 0.5595, 0.7234, 0.8493], ["Al", 0.0244, 0.3455, 0.7547], ["Al", 0.6517, 0.5726, 0.7131], ["Al", 0.654, 0.6576, 0.6458], ["Al", 0.8565, 0.1911, 0.7013], ["O", 0.8571, 0.2384, 0.7388], ["N", 0.217, 0.0063, 0.7725], ["Al", 0.5108, 0.22, 0.7779], ["O", 0.0444, 0.3699, 0.7912], ["Al", 0.4965, 0.4628, 0.8038], ["O", 0.7853, 0.9086, 0.824], ["O", 0.4595, 0.8071, 0.8085], ["Al", 0.1747, 0.6835, 0.6431], ["Al", 0.7527, 0.4923, 0.7973], ["O", 0.0573, 0.6726, 0.866], ["N", 0.2127, 0.7673, 0.9164], ["Be", 0.0388, 0.9973, 0.9005], ["O", 0.9994, 0.8396, 0.8994], ["Al", 0.5893, 0.7506, 0.8867], ["O", 0.0176, 0.3416, 0.6858], ["Al", 0.314, 0.4832, 0.9456], ["O", 0.2812, 0.1118, 0.943], ["Al", 0.2724, 0.2381, 0.8623], ["N", 0.3004, 0.5378, 0.6758], ["Al", 0.8281, 0.5145, 0.9464], ["O", 0.2931, 0.1923, 0.7274], ["N", 0.5098, 0.847, 0.9039], ["N", 0.712, 0.1975, 0.6861], ["N", 0.6843, 0.8456, 0.9587], ["O", 0.699, 0.3168, 0.7841], ["Al", 0.3312, 0.1541, 0.6941], ["Al", 0.3259, 0.7054, 0.9026], ["Al", 0.8282, 0.6833, 0.8948], ["O", 0.3075, 0.5344, 0.9108], ["O", 0.9117, 0.0626, 0.7022], ["O", 0.3501, 0.8672, 0.7505], ["N", 0.333, 0.8877, 0.853], ["O", 0.1102, 0.7895, 0.6281], ["Al", 0.1539, 0.6748, 0.9494], ["N", 0.1671, 0.3202, 0.6323], ["Al", 0.1246, 0.8242, 0.6969], ["N", 0.7745, 0.3664, 0.8605], ["O", 0.1781, 0.5457, 0.825], ["N", 0.6928, 0.7109, 0.9085], ["Al", 0.3734, 0.6446, 0.8316], ["N", 0.4996, 0.2815, 0.6828], ["O", 0.3317, 0.1858, 0.6304], ["Al", 0.1726, 0.4472, 0.8825], ["Al", 0.8936, 0.0311, 0.7971], ["O", 0.803, 0.6577, 0.8559], ["Al", 0.1046, 0.1472, 0.7159], ["O", 0.8437, 0.6037, 0.7669], ["O", 0.5551, 0.0148, 0.6305], ["Al", 0.6265, 0.2718, 0.7073], ["Al", 0.7142, 0.1781, 0.7639], ["Al", 0.3542, 0.1742, 0.9063], ["O", 0.1838, 0.1119, 0.8897], ["O", 0.7853, 0.6353, 0.9626], ["N", 0.159, 0.3245, 0.7344], ["O", 0.9594, 0.0683, 0.9166], ["O", 0.275, 0.619, 0.9619], ["Al", 0.2336, 0.1454, 0.7956], ["O", 0.7089, 0.2154, 0.9101], ["O", 0.8186, 0.7035, 0.6282], ["Al", 0.6189, 0.9009, 0.8306], ["O", 0.0559, 0.5121, 0.6312], ["O", 0.0622, 0.7193, 0.7275], ["Al", 0.3414, 0.7044, 0.692], ["N", 0.8378, 0.1536, 0.9562], ["N", 0.9824, 0.834, 0.6809], ["Al", 0.6852, 0.1821, 0.9451], ["O", 0.084, 0.1701, 0.8038], ["Al", 0.9038, 0.5614, 0.737], ["Al", 0.5025, 0.3183, 0.6464], ["Al", 0.3524, 0.3514, 0.7449], ["O", 0.2834, 0.142, 0.8322], ["Al", 0.164, 0.1566, 0.6435], ["Al", 0.0634, 0.5428, 0.7982], ["Al", 0.847, 0.3749, 0.8963], ["Be", 0.1577, 0.1411, 0.9517], ["N", 0.1648, 0.3009, 0.9548], ["N", 0.3991, 0.3069, 0.7807], ["Al", 0.5106, 0.8501, 0.6452], ["O", 0.634, 0.2965, 0.6296], ["O", 0.2755, 0.6315, 0.8685], ["Al", 0.8598, 0.9944, 0.9478], ["Be", 0.2109, 0.7307, 0.8567], ["Al", 0.1836, 0.4466, 0.7047], ["Al", 0.9986, 0.249, 0.9299], ["Al", 0.7142, 0.7202, 0.832], ["Al", 0.6901, 0.1821, 0.6485], ["O", 0.5929, 0.4038, 0.8251], ["Al", 0.8927, 0.5548, 0.8509], ["O", 0.4508, 0.0559, 0.8001], ["O", 0.3414, 0.7315, 0.6276], ["N", 0.6708, 0.6251, 0.7977], ["O", 0.357, 0.4845, 0.8152], ["N", 0.8534, 0.2159, 0.6318], ["Al", 0.6521, 0.6656, 0.9451], ["O", 0.0382, 0.9779, 0.7305], ["Al", 0.788, 0.7296, 0.7682], ["N", 0.8539, 0.5415, 0.9095], ["O", 0.5275, 0.1575, 0.8555], ["O", 0.2065, 0.8402, 0.966], ["N", 0.5432, 0.1609, 0.7431], ["Al", 0.3216, 0.9558, 0.9377], ["O", 0.2826, 0.9808, 0.705], ["O", 0.7709, 0.0831, 0.786], ["Al", 0.5864, 0.3416, 0.8602], ["O", 0.1826, 0.1603, 0.6799], ["Be", 0.0633, 0.9523, 0.7611], ["Al", 0.1622, 0.3696, 0.8178], ["N", 0.4852, 0.5303, 0.959], ["O", 0.6511, 0.034, 0.8556], ["O", 0.1808, 0.333, 0.8558], ["N", 0.5108, 0.0106, 0.9567], ["Be", 0.0837, 0.7555, 0.8953], ["O", 0.7086, 0.3408, 0.9617], ["O", 0.1996, 0.7334, 0.678], ["O", 0.498, 0.4945, 0.732], ["O", 0.0336, 0.9976, 0.6283], ["Al", 0.4839, 0.9884, 0.8779], ["O", 0.19, 0.7082, 0.7852], ["Al", 0.3346, 0.4592, 0.6481], ["Al", 0.3589, 0.8686, 0.7886], ["O", 0.9173, 0.5436, 0.8144], ["O", 0.4093, 0.0485, 0.9061], ["Al", 0.1892, 0.6957, 0.7474], ["O", 0.6224, 0.7911, 0.6302], ["N", 0.4393, 0.321, 0.8819], ["O", 0.7469, 0.4687, 0.7167], ["O", 0.0135, 0.0126, 0.9647], ["Be", 0.6868, 0.1933, 0.8541], ["Al", 0.982, 0.8282, 0.6441], ["Al", 0.5657, 0.8936, 0.9403], ["N", 0.5016, 0.485, 0.6328], ["O", 0.0174, 0.5067, 0.7535], ["N", 0.0132, 0.3719, 0.903], ["O", 0.9904, 0.5495, 0.9636], ["Al", 0.0176, 0.3445, 0.6475], ["O", 0.6656, 0.6485, 0.6807], ["O", 0.9182, 0.9034, 0.7781], ["Al", 0.8931, 0.8838, 0.7075], ["Al", 0.34, 0.0217, 0.7419], ["Al", 0.3769, 0.0474, 0.8345], ["O", 0.2516, 0.6159, 0.7235], ["O", 0.4951, 0.8398, 0.6806], ["O", 0.7699, 0.7427, 0.7307]]}, "definitions": "The barrier for holes is the channel's valence edge less the insulator's, and that for electrons is the insulator's conduction edge less the channel's. By our own rule, the glass's valence edge passes over one filled level for every 20 anions, which in oxides usually puts it 0.2 to 0.7 eV under the highest, and with nitrogen can put it further. Its conduction edge passes over up to as many empty levels that are spread over fewer than ten atoms.", "run_times": ["r²SCAN and HSE06 on the channel's crystal (4 atoms): 11 s on 16 vCPUs (Intel Xeon).", "melt, quench and vibrations of the glass with PET-MAD, 6 runs (131 atoms): 2,714 to 2,828 s each on 4 vCPUs (AMD EPYC).", "r²SCAN relaxation of the glass in the DFT code, 6 runs (131 atoms): 137 to 775 s each on 16 vCPUs (Intel Xeon).", "levels of the glass in the DFT code, once with HSE06 and twice with dielectric-dependent PBE0, 6 runs (131 atoms): 195 to 457 s each on 16 vCPUs (Intel Xeon).", "melt and quench of the insulator on the channel with PET-MAD, 10 runs (316 atoms): 913 to 2,798 s each on 16 vCPUs (AMD EPYC, Intel Xeon).", "r²SCAN relaxation of the stack in the DFT code, 10 runs (406 atoms): 286 to 985 s each on 16 vCPUs (Intel Xeon)."]}